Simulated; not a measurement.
{"formula": "LiAgRuCl6", "space_group": "P-31c", "property": "band gap", "method": {"name": "HSE06, without phonons or spin–orbit coupling", "program": "dft", "known_error": "In our one test on a magnet of a 4d or 5d metal HSE06's gap was about 2 eV wider than the measured one, and in 44 magnetic insulators of 3d metals it missed by 0.7 eV on average."}, "notes": ["The remaining notes are on the crystal's structure and ground state.", "r²SCAN can choose the wrong magnetic order, or give one to a crystal that really has none."], "caution": "The crystal's structure or ground state is in some doubt; see the notes after the results.", "values": {"band_gap_eV": 1.35, "gap_type": "indirect", "valence_top_at": "Γ", "conduction_bottom_at": "M", "least_direct_gap_eV": 1.44, "least_direct_gap_at": "Γ"}, "structure": {"cell": {"a": 6.26, "c": 11.584}, "sites": [["Li", "2c", "1/3", "2/3", 0.25], ["Ag", "2b", 0, 0, 0], ["Ru", "2d", "2/3", "1/3", 0.25], ["Cl", "12i", 0.0214, 0.3673, 0.6333]], "relaxed_in": "r²SCAN", "starting_structure": "a calculated one from the Alexandria database"}, "ground_state": {"method": "r²SCAN", "program": "dft", "energy_above_hull_meV_per_atom": 1, "band_gap_eV": 0.18, "magnetic_order": "antiferromagnetic"}, "notes_on_the_results": {"notes": ["The remaining notes are on the crystal's structure and ground state.", "The pattern of the opposed spins is in doubt, since the order that was lowest in rougher runs seems to lack a change of structure by which the ground state gained.", "A distortion to a lower symmetry strains the crystal by up to 0.4% and shifts atoms by up to 0.03 Å, which is averaged out in the structure that is given.", "The ground state leaves out spin–orbit coupling, which is strong on Ru, and can change or remove the moments, and with them the order and any gap."]}, "run_times": {"this_property": ["HSE06 single point with band energies (18 atoms, 24 k-points, bands at 5 k-points, spin-polarised): 2.3 min on 16 vCPUs (Intel Xeon)."]}}